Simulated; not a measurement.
{"formula": "Hf2SnC", "space_group": "P6_3/mmc", "property": "the elastic constants, and the bulk, shear and Young's moduli", "method": {"name": "small strains, starting from the crystal as relaxed in rVV10", "program": "VASP 6.6.1", "run_in": "rVV10", "as_run": ["VASP strained the relaxed crystal, in rVV10."], "in_general": "The cell is strained slightly along each independent direction, its atoms are relaxed, and the elastic constants are read from the stresses, in the ground state's own method and magnetic order. The moduli are Hill's means for a dense polycrystal at 0 K. They say how a perfect crystal gives at first, and nothing of when it yields or breaks. Our DFT code, VASP or ABINIT gives the forces and stresses, and our own scripts fit the constants to them. Outside our DFT code they also relax the atoms, and they correct VASP's stress for its cutoff."}, "notes": ["VASP strained the relaxed crystal, in rVV10."], "values": {"bulk_modulus_in_GPa": 137, "shear_modulus_in_GPa": 83, "Young's_modulus_in_GPa": 207}, "structure": {"cell": {"a": 3.367, "c": 14.528}, "sites": [["Hf", "4f", "1/3", "2/3", 0.585], ["Sn", "2c", "1/3", "2/3", 0.25], ["C", "2a", 0, 0, 0]], "relaxed_in": "rVV10", "starting_structure": "a calculated one from the Materials Project"}, "notes_on_the_results": {"notes": ["Elastic constants in GPa (atoms relaxed under strains of about 2%, x along a and y in the plane of a and b): C₁₁ = 233, C₁₂ = 62.7, C₁₃ = 101, C₃₃ = 240, C₄₄ = 93.6.", "A polycrystal, by Hill's mean: bulk modulus 137 GPa, shear modulus 82.8 GPa, Young's modulus 207 GPa, Poisson's ratio 0.25."]}, "run_times": {"this_calculation": ["The learned potential PET-OMat, finite-difference Hessian to precondition DFT's relaxation, 4 runs (8 atoms): 11 s each on 4 vCPUs (AMD EPYC), summing to 44 s.", "VASP, rVV10 relaxation in a fixed cell for the elastic constants, 4 runs (8 atoms, 2,000 k-points): from 6.4 min (2 steps) to 44 min (3 steps) on 16 vCPUs, summing to 89 min.", "Together these used 24 vCPU-hours."]}}